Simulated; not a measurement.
{"formula": "CsBa2Cr2H11", "space_group": "I4/mmm", "property": "refractive index and optical absorption", "method": {"name": "r²SCAN by independent particles, moved to HSE06's gap, without excitons, local fields, phonons or spin–orbit coupling", "program": "dft", "known_error": "We have no test on magnets, and in our tests on 54 other crystals with direct gaps over 1.2 eV, it missed the refractive index measured below the gap by 3% on average."}, "notes": ["In a magnet one shift for all transitions is crude, and those within an ion's own shell, which colour many such crystals, are missing.", "HSE06 can open a false gap in a magnetic chalcogenide, pnictide or intermetallic compound of V, Cr, Fe, Co or Ni that is really a metal, or make a real gap far too wide: in one of our tests three times the measured one.", "The onsets share the error of HSE06's gap. In our tests on 44 magnetic insulators of 3d metals, HSE06 missed the measured gap, mostly an edge of absorption, by 0.7 eV on average, and was usually too wide.", "Coordinates of k are in the reciprocal axes of the conventional cell.", "The remaining notes are on the crystal's structure and ground state.", "r²SCAN can choose the wrong magnetic order, or give one to a crystal that really has none."], "caution": "The crystal's structure or ground state is in some doubt; see the notes after the results.", "values": {"refractive_index_at_long_wavelengths": 1.8, "electronic_permittivity": 3.25, "refractive_index_at_589_nm": 1.84, "refractive_index_at_589_nm_by_polarisation": {"across c": 1.85, "along c": 1.84}, "birefringence_at_long_wavelengths": 0.006, "birefringence_at_589_nm": 0.004, "abbe_number": 27, "onset_of_direct_absorption_at_1_per_μm_eV": 4.77, "onset_above_band_gap_eV": 0.2, "onset_of_direct_absorption_at_10_per_μm_eV": 4.85, "direct_absorption_at_589_nm_per_μm": 0, "efficiency_of_an_ideal_solar_cell_0.5_μm_thick_by_direct_absorption_percent": 0.0}, "structure": {"cell": {"a": 5.934, "c": 14.252}, "sites": [["Cs", "2a", 0, 0, 0], ["Ba", "4d", 0, 0.5, 0.25], ["Cr", "4e", 0, 0, 0.3784], ["H", "2b", 0, 0, 0.5], ["H", "4e", 0, 0, 0.2565], ["H", "16m", 0.2058, 0.2058, 0.3689]], "relaxed_in": "r²SCAN", "starting_structure": "a guess, made by putting other elements into another crystal's structure, and relaxing or resizing it with learned potentials"}, "ground_state": {"method": "r²SCAN", "program": "dft", "energy_above_hull_meV_per_atom": 0, "magnetic_order": "antiferromagnetic"}, "notes_on_the_results": {"notes": ["Every transition is moved up by 1.45 eV, which makes the least direct gap 4.77 eV, as in HSE06. The band gap in HSE06 is 4.57 eV, and without phonons nothing is absorbed between the two.", "The transition across r²SCAN's least direct gap, at the zone-boundary point k = (0.5, 0.5, 0.5), is weak: its Kane energy 2|p|²/m is 0.11 eV, as a mean over polarisations (0.16 across c and 0.00 along c). That is summed over the 2 transitions within about 0.03 eV of the lowest. The first transition at that point whose mean Kane energy is 1 eV or more lies 1.09 eV higher. But absorption is strong just above that gap, so the transition across the least direct gap doesn't describe the edge.", "The polarisations' onsets lie close together: their spread, from where one reaches 1 per μm to where all do, is 0.02 eV.", "Up to 12 eV, the mean ε₂, smoothed by 0.1 eV, has peaks of 0.99 at 5.1 eV, 5.8 at 6.2 eV and 3.7 at 9.0 eV.", "The remaining notes are on the crystal's structure and ground state.", "Without a U, the gap in r²SCAN of a compound with moments on an open d shell can be several times too narrow."]}, "run_times": {"this_property": ["HSE06 single point with band energies (16 atoms, 32 k-points, bands at 5 k-points, spin-polarised): 32 s on 16 vCPUs (AMD EPYC).", "r²SCAN single point with independent-particle optics (16 atoms, 147 k-points, 107 bands, k·p interpolation between the k-points, spin-polarised): 2.1 min on 4 vCPUs (Intel Xeon).", "r²SCAN single point with independent-particle optics (16 atoms, 147 k-points, 1 k-point for the optics, 47 empty bands, spin-polarised): 71 s on 4 vCPUs (Intel Xeon).", "Together these used 22 vCPU-minutes."]}}